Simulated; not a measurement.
{"formula": "RbCrVS3", "space_group": "P2_1/m", "property": "electric field gradients and quadrupole couplings", "method": {"name": "r²SCAN", "program": "dft", "known_error": "In our tests on 74 crystals, none a known magnet or with a U, 83 quadrupole couplings lay typically 10% from the measured ones, but small ones can be far off, and in four salts with nearly degenerate d orbitals Fe's Mössbauer splittings were mostly 1.6 to 3 times too large."}, "notes": ["The gradients are for atoms at rest. Vzz is the tensor's principal value of largest size. A coupling is the size of eQVzz/h, for the isotope's tabulated quadrupole moment Q (Stone, IAEA, INDC(NDS)-0833, 2021). A site's number counts its element's sites in the structure's order.", "The gradients are those of the magnetic state, whose order, uneven filling of the orbitals or slight distortion can give a site a gradient or an asymmetry that the structure's symmetry forbids. Where it makes a site's atoms differ, the largest is given. An NQR line leaves out the hyperfine field of that order, which would split it.", "The remaining notes are on the crystal's structure and ground state.", "A non-collinear magnetic order, of which none was calculated, may be lower.", "r²SCAN can choose the wrong magnetic order, or give one to a crystal that really has none."], "caution": "The crystal's structure or ground state is in some doubt; see the notes after the results.", "values": {"sites": {"Rb": {"Vzz_1e21_V_per_m2": -5.57, "asymmetry": 0.64, "isotope": "87Rb", "quadrupole_coupling_size_MHz": 18.0, "highest_NQR_line_MHz": 9.59}, "Cr": {"Vzz_1e21_V_per_m2": 2.22, "asymmetry": 0.71, "isotope": "53Cr", "quadrupole_coupling_size_MHz": 8.05, "highest_NQR_line_MHz": 4.35}, "V": {"Vzz_1e21_V_per_m2": 3.04, "asymmetry": 0.3, "Vzz_axis": "along b", "isotope": "51V", "quadrupole_coupling_size_MHz": 3.82, "highest_NQR_line_MHz": 0.812}, "S1": {"Vzz_1e21_V_per_m2": -3.28, "asymmetry": 0.04, "isotope": "33S", "quadrupole_coupling_size_MHz": 5.5, "highest_NQR_line_MHz": 2.75}, "S2": {"Vzz_1e21_V_per_m2": -2.69, "asymmetry": 0.08, "isotope": "33S", "quadrupole_coupling_size_MHz": 4.52, "highest_NQR_line_MHz": 2.26}, "S3": {"Vzz_1e21_V_per_m2": 3.15, "asymmetry": 0.73, "isotope": "33S", "quadrupole_coupling_size_MHz": 5.29, "highest_NQR_line_MHz": 2.87}}}, "structure": {"cell": {"a": 8.368, "b": 3.566, "c": 9.468, "beta": 112.5}, "sites": [["Rb", "2e", 0.0018, 0.25, 0.2584], ["Cr", "2e", 0.5622, 0.25, 0.3971], ["V", "2e", 0.5002, 0.25, 0.8636], ["S", "2e", 0.2579, 0.25, 0.6273], ["S", "2e", 0.3219, 0.25, 0.0048], ["S", "2e", 0.6475, 0.25, 0.675]], "relaxed_in": "r²SCAN", "starting_structure": "a calculated one from the Alexandria database"}, "ground_state": {"method": "r²SCAN", "program": "dft", "energy_above_hull_meV_per_atom": 41, "magnetic_order": "antiferromagnetic"}, "notes_on_the_results": {"notes": ["By Löwdin's projections, V's d orbitals hold 3.78 electrons, and dxy + dx²−y² − (dxz + dyz)/2 − dz² is +0.06, with z along the axis of Vzz. These counts move charge from anions to cations, so they compare only between sites with like neighbours, and to about 0.03 electron. A positive imbalance makes Vzz more positive, but uneven p orbitals, which aren't counted, often outweigh it.", "The remaining notes are on the crystal's structure and ground state.", "Against the structure on which the magnetic orders were first compared, the lowest one's relaxation strains the crystal by up to 2.1% and shifts atoms by up to 0.08 Å.", "Calculated moments can open a gap as narrow as this crystal's in one that is really a metal, as r²SCAN's do in TaSe₂, though a real gap may also be wider."]}, "run_times": {"this_property": ["r²SCAN single point with electric field gradients (24 atoms, 72 k-points, spin-polarised): 54 s on 16 vCPUs (Intel Xeon).", "r²SCAN single point (24 atoms, 72 k-points, spin-polarised): 2.2 min on 16 vCPUs (Intel Xeon).", "Together these used 49 vCPU-minutes."]}}